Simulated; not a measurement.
{"formula": "Sr3IrAu", "space_group": "C2/m", "property": "electric field gradients and quadrupole couplings", "method": {"name": "r²SCAN", "program": "dft", "known_error": "These runs use the DFT code's usual PAW data, as the ground state did."}, "notes": ["The gradients are for atoms at rest. Vzz is the tensor's principal value of largest size. A coupling is the size of eQVzz/h, for the isotope's tabulated quadrupole moment Q (Stone, IAEA, INDC(NDS)-0833, 2021). A site's number counts its element's sites in the structure's order.", "Spin–orbit coupling is left out, which can move the gradients at and beside Ir and Au. In our tests it moved some heavy elements' by next to nothing, and Bi's in Bi₂Se₃ by over half.", "The gradients are those of the magnetic state, whose order, uneven filling of the orbitals or slight distortion can give a site a gradient or an asymmetry that the structure's symmetry forbids. Where it makes a site's atoms differ, the largest is given. An NQR line leaves out the hyperfine field of that order, which would split it."], "caution": "Some of these results are doubtful; see the notes after them.", "values": {"sites": {"Sr1": {"Vzz_1e21_V_per_m2": -0.96, "asymmetry": 0.62, "isotope": "87Sr", "quadrupole_coupling_size_MHz": 7.06, "highest_NQR_line_MHz": 1.14}, "Sr2": {"Vzz_1e21_V_per_m2": -4.19, "asymmetry": 0.65, "isotope": "87Sr", "quadrupole_coupling_size_MHz": 30.9, "highest_NQR_line_MHz": 4.97}, "Sr3": {"Vzz_1e21_V_per_m2": -5.23, "asymmetry": 0.78, "isotope": "87Sr", "quadrupole_coupling_size_MHz": 38.5, "highest_NQR_line_MHz": 6.09}, "Ir": {"Vzz_1e21_V_per_m2": 5.72, "asymmetry": 0.76, "isotope": "191Ir", "quadrupole_coupling_size_MHz": 113, "highest_NQR_line_MHz": 61.7}, "Au": {"Vzz_1e21_V_per_m2": 14.1, "asymmetry": 0.81, "Vzz_axis": "towards a neighbouring Sr", "isotope": "197Au", "quadrupole_coupling_size_MHz": 187, "highest_NQR_line_MHz": 103}}}, "structure": {"cell": {"a": 17.073, "b": 4.45, "c": 8.796, "beta": 92.83}, "sites": [["Sr", "4i", 0.0631, 0, 0.1816], ["Sr", "4i", 0.2383, 0, 0.8132], ["Sr", "4i", 0.3959, 0, 0.4292], ["Ir", "4i", 0.2274, 0, 0.4631], ["Au", "4i", 0.3994, 0, 0.0673]], "relaxed_in": "r²SCAN", "starting_structure": "a calculated one from the Alexandria database"}, "ground_state": {"method": "r²SCAN", "program": "dft", "energy_above_hull_meV_per_atom": 69, "magnetic_order": "antiferromagnetic", "kind_of_order_is_decided_in_this_method": false}, "notes_on_the_results": {"notes": ["The gradient at Au is less sure than the known error says. Those of linear gold(I) were 11 to 38% too small, and those of square-planar gold(III) up to 1.9 mm/s off, most of all where the measured one is near zero.", "The gradient at Ir is less sure than the known error says.", "At Sr1, Sr2, Sr3 and Ir, a coarser mesh of k-points may change the gradient by up to a quarter, or by 0.04 × 10²¹ V/m² where it is small.", "Where the asymmetry is near 1, Vzz's sign and axis say little.", "The remaining notes are on the crystal's structure and ground state.", "The magnetic order is undecided, since the lowest states are too close to rank with confidence. DFT often gives a metal weak moments that the real one lacks, so this one's may not be real.", "Spin–orbit coupling takes the ground state's largest spin moment from 0.26 to 0.17 μB."]}, "run_times": {"this_property": ["r²SCAN single point with electric field gradients (20 atoms, 300 k-points, spin-polarised): 4.4 min on 16 vCPUs (Intel Xeon).", "r²SCAN single point with electric field gradients on a coarser k-mesh as a check (20 atoms, 150 k-points, spin-polarised): 4.5 min on 16 vCPUs (Intel Xeon).", "Together these used 2.4 vCPU-hours."]}}